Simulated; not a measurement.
{"material": "amorphous Sb₃₅Ge₇Se₅₈", "family": "selector and phase-change alloys", "design": {"base": "Se", "second": "Ge", "second_percent": 7, "third": "Sb", "third_percent": 35, "fourth": null, "fourth_percent": 0}, "nominal_atomic_percent": {"Ge": 7.0, "Sb": 35.0, "Se": 58.0}, "method": "One cell of this glass, which learned potentials quenched from the melt and DFT then relaxed. One cell's values scatter about the glass's. The melts were cooled under a load, which was chosen to bring six trial glasses near their measured densities. So fast a quench leaves more disorder than a real glass has, and the composition may really crystallise or unmix. VASP then calculated the cells in r²SCAN+rVV10 at one k-point, without spin. A cell counts as relaxed if no force is over 0.15 eV/Å. A learned potential proposes how the ions follow a strain or a field, and directions in which it slides are pinned. That can leave one cell's modulus a fifth too high. The moduli are Voigt's averages, an upper bound. Neighbours are counted within 0.4 Å of the sum of their covalent radii but not across four-membered rings, and their means are over the atoms. The mean bond length averages each kind of bond's median. The formation energy is from the elements' crystals and molecules, whose runs had their own cutoff and k-meshes, with no correction. The electrons' responses are plain r²SCAN's. The spectrum is of independent electrons on a finer mesh, with the empty bands raised by HSE06's shift. Tauc's line is fitted where α is 100,000 to 400,000 per cm. The index is at 1550 nm, from that spectrum alone. The index leaves out the defects' absorption, below the Tauc gap or under 0.25 eV in r²SCAN. A nearly gapless cell's index can be a fifth from the others'.", "check_against_measurements": {"summary": "Against measurements on chalcogenide films and glasses, this method's mean error, and its root-mean-square error in a change, were: density 3% low and 4% (32 cases, and 1 with no value); Young's modulus 14% low and 20% (32 cases); index 7% high and 11% (18 cases); dielectric constant κ 4% high and 24% (8 cases, and 2 with no value); Tauc gap 22% low and 29% (27 cases). Over amorphous materials of all sorts, they were 1% high and 2% for 50 bond lengths, and 1% high and 13% for 53 coordination numbers. Between like materials the Tauc gap did no better than predicting no change. There were too few cases to judge dielectric constant κ. No formation energy or thermal conductivity was compared.", "properties": {"density": {"bar": "met", "least_change_taken_as_resolved": "10%"}, "Young's modulus": {"bar": "missed, with an error in a change of 20%, against a bar of 13% and 44% for predicting no change", "least_change_taken_as_resolved": "22%"}, "refractive index": {"bar": "missed, with an error in a change of 11%, against a bar of 3.5% and 22% for predicting no change", "least_change_taken_as_resolved": "13%"}, "mean bond length": {"bar": "missed, with an error in a change of 2.7% among films, against a bar of 2% and 22% for predicting no change", "least_change_taken_as_resolved": "4%"}, "mean coordination number": {"bar": "missed, with an error in a change of 13% (15% among films), against a bar of 10% and 69% for predicting no change", "least_change_taken_as_resolved": "17%"}}, "failed": {"Tauc gap, between like materials": "an error in a change of 29%, against a bar of 9% and 24% for predicting no change"}}, "atoms_in_the_cell": {"Ge": 7, "Sb": 34, "Se": 57}, "density_g_per_cm3": 5.032, "youngs_modulus_gpa": 18.991, "mean_coordination": 2.49, "mean_bond_length_angstrom": 2.597, "formation_energy_ev_per_atom": -0.172, "static_dielectric_constant": 18.923, "refractive_index": 3.202, "tauc_gap_ev": 1.381, "bulk_modulus_gpa": 16.826, "shear_modulus_gpa": 7.238, "electronic_dielectric_constant": 9.814, "hse06_gap_between_levels_at_gamma_ev": 1.012, "failures": [], "structure_from_the_learned_potential": {"cubic_cell_side_angstrom": 14.397, "positions_angstrom": {"Ge": [[6.046, 8.649, 0.35], [0.769, 12.824, 10.958], [8.83, 3.943, 8.481], [12.07, 5.093, 0.142], [12.669, 10.504, 12.654], [1.095, 11.928, 7.049], [11.992, 5.899, 5.814]], "Sb": [[3.469, 5.935, 12.056], [6.411, 4.215, 10.646], [6.344, 13.05, 11.452], [7.122, 14.215, 3.122], [11.972, 5.455, 8.526], [2.41, 1.215, 3.539], [9.663, 1.359, 0.18], [3.574, 0.462, 12.385], [1.459, 1.417, 7.45], [4.773, 11.5, 2.026], [13.734, 3.411, 11.612], [4.809, 8.587, 5.027], [2.393, 5.549, 8.101], [0.383, 9.13, 9.979], [8.796, 6.535, 1.651], [11.747, 12.716, 5.329], [1.422, 3.176, 0.086], [6.012, 2.654, 0.688], [5.578, 4.696, 5.977], [14.174, 9.006, 5.382], [11.147, 0.693, 9.364], [10.59, 8.099, 10.545], [8.189, 10.8, 5.003], [0.351, 6.371, 2.553], [8.883, 12.158, 8.934], [2.872, 9.879, 12.923], [10.329, 9.74, 6.885], [8.979, 3.781, 4.98], [13.539, 12.139, 8.883], [6.138, 13.921, 6.95], [9.022, 10.44, 13.226], [11.622, 12.974, 1.725], [4.94, 6.883, 7.664], [1.053, 12.138, 1.95]], "Se": [[11.302, 10.188, 0.151], [11.153, 10.697, 10.825], [8.745, 13.797, 6.863], [5.441, 9.55, 12.605], [8.432, 1.976, 2.413], [8.75, 13.899, 10.887], [7.45, 5.143, 3.377], [11.859, 1.553, 11.645], [10.724, 2.686, 7.714], [6.549, 6.348, 0.273], [7.855, 9.941, 1.161], [11.393, 4.301, 4.165], [5.07, 0.601, 10.317], [11.449, 0.306, 3.74], [12.284, 5.461, 12.164], [3.256, 3.549, 6.554], [10.927, 7.939, 5.012], [0.98, 8.858, 3.044], [13.221, 7.877, 8.35], [1.34, 0.76, 11.018], [7.525, 1.728, 13.146], [5.161, 0.294, 1.431], [1.412, 5.7, 13.688], [4.212, 8.941, 1.851], [9.061, 4.544, 10.719], [13.326, 0.192, 7.893], [12.514, 7.082, 1.395], [13.937, 8.55, 12.397], [9.217, 13.204, 0.687], [2.827, 13.544, 7.268], [5.777, 11.644, 5.741], [2.621, 3.557, 2.394], [3.995, 6.251, 4.428], [7.334, 8.365, 4.566], [0.785, 0.312, 1.688], [0.355, 1.648, 5.132], [8.849, 7.959, 12.46], [5.938, 1.221, 4.981], [6.125, 6.73, 9.976], [4.111, 2.935, 13.175], [6.417, 11.466, 9.387], [9.738, 4.562, 0.222], [1.916, 9.68, 6.906], [2.935, 12.062, 3.747], [2.693, 7.917, 10.401], [14.377, 6.212, 5.256], [14.298, 12.071, 4.919], [8.864, 5.663, 6.862], [14.041, 3.953, 9.056], [13.191, 3.204, 0.945], [3.049, 12.113, 0.094], [8.857, 8.564, 8.656], [11.293, 11.008, 3.386], [13.888, 12.524, 12.994], [6.672, 2.949, 8.331], [3.147, 4.145, 10.18], [2.856, 11.576, 10.894]]}}, "structure_relaxed_by_dft": {"cubic_cell_side_angstrom": 14.454, "positions_angstrom": {"Ge": [[6.09, 8.517, 0.244], [0.752, 13.023, 10.784], [8.901, 3.704, 8.536], [12.291, 5.219, 0.135], [12.712, 10.651, 12.643], [0.852, 12.042, 7.02], [12.085, 6.08, 5.859]], "Sb": [[4.279, 6.093, 11.931], [6.4, 3.511, 10.679], [6.429, 13.244, 11.699], [7.45, 14.283, 3.211], [11.843, 5.691, 8.508], [2.486, 1.277, 3.67], [9.723, 1.271, 0.127], [3.636, 0.629, 13.003], [1.082, 1.464, 7.421], [4.683, 11.597, 1.691], [14.071, 3.666, 11.454], [4.53, 8.796, 4.423], [2.661, 5.407, 8.28], [0.386, 9.352, 9.507], [8.948, 6.49, 1.698], [11.808, 12.653, 5.285], [1.655, 3.613, 0.216], [6.072, 2.707, 1.026], [5.633, 4.76, 6.111], [14.209, 9.081, 5.227], [11.4, 0.728, 9.346], [10.552, 8.248, 10.473], [7.967, 10.815, 4.942], [0.435, 6.36, 2.397], [8.872, 12.322, 9.118], [2.492, 9.37, 12.645], [10.192, 9.744, 6.776], [9.154, 3.808, 5.05], [13.383, 11.76, 8.846], [6.1, 13.935, 7.013], [8.995, 10.443, 13.211], [11.538, 12.867, 1.676], [5.116, 6.916, 7.928], [1.083, 12.402, 1.737]], "Se": [[11.285, 10.176, 0.067], [11.093, 10.846, 10.885], [8.685, 13.734, 6.892], [5.281, 9.109, 12.547], [8.718, 2.01, 2.431], [8.709, 14.242, 10.911], [7.579, 5.142, 3.457], [12.358, 1.638, 11.508], [10.83, 2.645, 7.673], [6.681, 6.231, 0.366], [7.804, 9.908, 1.091], [11.535, 4.444, 4.207], [4.807, 0.503, 10.644], [11.279, 0.146, 3.716], [12.458, 5.553, 12.222], [3.479, 3.387, 6.755], [10.651, 7.846, 5.012], [1.089, 8.873, 2.972], [12.669, 8.24, 8.26], [1.301, 0.968, 12.19], [7.517, 1.927, 13.398], [5.45, 0.18, 1.532], [1.877, 6.217, 0.129], [4.166, 8.887, 1.657], [9.08, 3.976, 10.828], [13.191, 0.231, 7.52], [12.676, 7.249, 1.28], [13.991, 8.77, 12.059], [9.114, 13.219, 0.67], [2.569, 13.72, 7.241], [5.683, 11.539, 6.024], [2.89, 3.615, 2.57], [3.785, 6.395, 4.901], [7.065, 8.373, 4.617], [1.128, 0.547, 1.558], [0.317, 1.884, 4.993], [8.877, 7.98, 12.499], [6.121, 1.188, 5.029], [6.338, 6.23, 10.19], [4.392, 3.163, 13.49], [6.421, 11.641, 9.644], [9.981, 4.57, 0.258], [1.845, 9.819, 6.746], [2.962, 12.141, 3.543], [2.452, 7.429, 10.75], [14.43, 6.435, 5.537], [14.366, 12.268, 4.77], [8.846, 5.569, 7.033], [14.048, 4.318, 8.933], [13.506, 3.46, 1.103], [2.94, 12.013, 14.285], [8.701, 8.761, 8.658], [11.221, 10.925, 3.347], [13.902, 12.644, 12.921], [6.746, 2.707, 8.192], [3.37, 4.058, 10.418], [2.563, 11.163, 10.761]]}}, "run_times": ["melt and quench on a learned NEP in LAMMPS, and an anneal on PET-MAD-S 1.6, 6 runs (98 to 102 atoms): 696 to 1,176 s each on 4 vCPUs (AMD EPYC, Intel Xeon).", "r²SCAN+rVV10 relaxation in VASP, 6 runs (98 to 102 atoms): 946 to 1,990 s each on 16 vCPUs (AMD EPYC, Intel Xeon).", "r²SCAN response to a field in VASP, 4 runs (98 to 102 atoms): 1,075 to 3,259 s each on 16 vCPUs (AMD EPYC, Intel Xeon).", "r²SCAN+rVV10 force constants in VASP, 4 runs (98 to 102 atoms): 559 to 883 s each on 16 vCPUs (AMD EPYC, Intel Xeon).", "r²SCAN+rVV10 elastic constants in VASP, 6 runs (98 to 102 atoms): 894 to 1,568 s each on 16 vCPUs (AMD EPYC, Intel Xeon).", "HSE06 levels in VASP, 4 runs (98 to 102 atoms): 146 to 250 s each on 16 vCPUs (AMD EPYC, Intel Xeon).", "r²SCAN optical spectrum in VASP, 4 runs (98 to 102 atoms): 421 to 579 s each on 16 vCPUs (AMD EPYC, Intel Xeon)."]}